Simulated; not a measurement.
{"series": "Substitutes for Ga, and its vacancy, at the perfect 60° dislocation (P core) in GaP", "what_changes": "the defect", "about": "These values are gathered from the members' own records, and the series may have further members that aren't given here. A pair of members is compared in the methods that have both. The methods disagree on it if two put it in opposite orders, each by more than any stated margin, and it's otherwise too close to tell if one is within that margin. Signs are counted likewise. A percentage is null where the mean size is within the margin. Agreement between methods doesn't show that they're right.", "quantities": [{"quantity": "the binding energy at the best place found, with the Fermi level at mid-gap unless a note says otherwise, in eV (positive for attraction)", "methods_and_checks": ["Plane-wave PAW DFT, on periodic arrays of dislocations 1 to 4 nm apart. r²SCAN relaxed the structures, and the other methods are single points. This kind of calculation missed its small check against measurements. In Si, r²SCAN binds neutral O 44% and neutral B 90% more strongly than measured, and neutral Au 53% more weakly, though measurements average over sites. A weaker check of sites, mostly against images of nitride alloys, passed with 9 of 10: in eight cases in GaN, AlN and diamond (four from one experiment) r²SCAN puts the solute on the observed side of the core, as its size alone would, and in GaN it picks the dislocation that gathers more Al, but not the one that gathers more Mg. Binding energies in other hosts, and the charge levels, are unchecked."], "members": [{"member": "vacancy", "note": "Its charge is +1 at the core and −2 in the perfect crystal. Its record lists doubts.", "r²SCAN": 1.99, "HSE06": 2.52, "dielectric-dependent r²SCAN hybrid": 2.22}, {"member": "Be", "note": "Its charge is −1 at the core and −1 in the perfect crystal. Its record lists doubts.", "r²SCAN": 0.06, "HSE06": 0.05, "dielectric-dependent r²SCAN hybrid": 0.06}, {"member": "B", "r²SCAN": 0.74, "HSE06": 0.76, "dielectric-dependent r²SCAN hybrid": 0.77}, {"member": "C", "note": "Its charge is +1 at the core and +1 in the perfect crystal. The guest has left its site and is bonded to Ga, as when it changes places with a neighbour, both at the core and in the perfect crystal. Its record lists doubts.", "r²SCAN": 1.88, "HSE06": 1.95, "dielectric-dependent r²SCAN hybrid": 1.96}, {"member": "Mg", "note": "Its charge is −1 at the core and −1 in the perfect crystal. Its record lists doubts.", "r²SCAN": 0.76, "HSE06": 0.73, "dielectric-dependent r²SCAN hybrid": 0.78}, {"member": "Al", "r²SCAN": 0.06, "HSE06": 0.04, "dielectric-dependent r²SCAN hybrid": 0.06}, {"member": "Si", "note": "Its charge is +1 at the core and +1 in the perfect crystal. Its record lists doubts.", "r²SCAN": 0.6, "HSE06": 0.64, "dielectric-dependent r²SCAN hybrid": 0.63}, {"member": "P", "note": "Its charge is +2 at the core and +1 in the perfect crystal. Its record lists doubts.", "r²SCAN": 1.46, "HSE06": 1.7, "dielectric-dependent r²SCAN hybrid": 1.57}, {"member": "Ti", "r²SCAN": 1.15, "HSE06": 1.13, "dielectric-dependent r²SCAN hybrid": 1.14}, {"member": "Cr", "note": "Its charge is 0 at the core and −1 in the perfect crystal. Its record lists doubts.", "r²SCAN": 1.2, "HSE06": 1.08, "dielectric-dependent r²SCAN hybrid": 1.11}, {"member": "Mn", "note": "Its charge is −1 at the core and −1 in the perfect crystal. Its record lists doubts.", "r²SCAN": 0.53, "HSE06": 0.59, "dielectric-dependent r²SCAN hybrid": 0.6}, {"member": "Ni", "note": "Its charge is +1 at the core and −1 in the perfect crystal. Its record lists doubts.", "r²SCAN": 0.56, "HSE06": 0.54, "dielectric-dependent r²SCAN hybrid": 0.4}, {"member": "Cu", "note": "Its charge is 0 at the core and −2 in the perfect crystal.", "r²SCAN": 0.64, "HSE06": 0.98, "dielectric-dependent r²SCAN hybrid": 0.81}, {"member": "Zn", "note": "Its charge is −1 at the core and −1 in the perfect crystal. Its record lists doubts.", "r²SCAN": 0.24, "HSE06": 0.27, "dielectric-dependent r²SCAN hybrid": 0.26}, {"member": "Ge", "note": "Its charge is +1 at the core and +1 in the perfect crystal. Its record lists doubts.", "r²SCAN": 0.49, "HSE06": 0.52, "dielectric-dependent r²SCAN hybrid": 0.51}, {"member": "As", "note": "Its charge is +2 at the core and +1 in the perfect crystal. Its record lists doubts.", "r²SCAN": 1.31, "HSE06": 1.55, "dielectric-dependent r²SCAN hybrid": 1.43}, {"member": "Cd", "note": "Its charge is −1 at the core and −1 in the perfect crystal. Its record lists doubts.", "r²SCAN": 0.78, "HSE06": 0.77, "dielectric-dependent r²SCAN hybrid": 0.8}, {"member": "In", "r²SCAN": 0.56, "HSE06": 0.54, "dielectric-dependent r²SCAN hybrid": 0.57}, {"member": "Sn", "note": "Its charge is +1 at the core and +1 in the perfect crystal. Its record lists doubts.", "r²SCAN": 0.36, "HSE06": 0.32, "dielectric-dependent r²SCAN hybrid": 0.35}, {"member": "Au", "note": "Its charge is 0 at the core and −2 in the perfect crystal.", "r²SCAN": 1.09, "HSE06": 1.33, "dielectric-dependent r²SCAN hybrid": 1.2}], "agreement": {"margin": 0.03, "all methods": {"on_each_member's_sign": {"agree": 20, "disagree": 0}, "on_each_pair's_order": {"agree": 174, "disagree": 7, "too_close_to_tell": 9}}, "HSE06 against r²SCAN": {"on_each_member's_sign": {"agree": 20, "disagree": 0}, "on_each_pair's_order": {"agree": 175, "disagree": 6, "too_close_to_tell": 9}, "mean_difference": 0.0775, "mean_absolute_difference_as_percent_of_the_mean_size": 12.9, "mean_absolute_difference_in_changes_between_members_as_percent_of_their_mean_size": 26.4}, "dielectric-dependent r²SCAN hybrid against r²SCAN": {"on_each_member's_sign": {"agree": 20, "disagree": 0}, "on_each_pair's_order": {"agree": 175, "disagree": 4, "too_close_to_tell": 11}, "mean_difference": 0.0385, "mean_absolute_difference_as_percent_of_the_mean_size": 8.0, "mean_absolute_difference_in_changes_between_members_as_percent_of_their_mean_size": 15.2}}}]}